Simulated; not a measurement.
{"formula": "Sm2Mn3Sb4S12", "space_group": "P-1", "property": "relaxed structure and ground state", "method": {"name": "r²SCAN", "program": "our DFT code", "spin_orbit_shift_from": {"band gap": "r²SCAN+SOC in VASP"}, "in_general": "The crystal is relaxed with density functional theory in our DFT code, a plane-wave PAW code, using r²SCAN, a meta-GGA functional, with spin. DFT starts from a learned potential's guess (PET-MAD or PET-OMat) where that lies near the starting structure, and from the starting structure too where the guess goes far. A few collinear magnetic orders are tried wherever a moment survives, and the relaxation keeps the starting symmetry unless such an order lowers it. All this is at 0 K, for perfectly ordered crystals, without zero-point energy, spin–orbit coupling, a Hubbard U or long-range dispersion forces.", "caveats": ["Sm's empty 4f level may really lie below the conduction band, and narrow the gap.", "Holding 4f in the core leaves false steps in formation energy. Beyond La's own error against measurement, our sesquioxides in plain r²SCAN are bound too weakly by 0.4 eV for each Pr, 0.25 for Nd and 0.1 for Sm, and too strongly by up to 0.1 for Tb to Er and 0.2 for Tm.", "The steps are smaller in alloys. The energy above competing phases mostly cancels these steps. A frozen 4f shell overstates the lanthanides' contraction. In our r²SCAN tests against measured cells, insulators' volumes were typically 2% too large with Pr or Nd and 1 to 2% too small with Dy to Tm, against 0.5% too large with Y, La or Lu.", "Our PAW files hold the 4f electrons of Sm in the core, as those of a trivalent ion, so its 4f moments and levels are left out unless a method treats that shell by name."]}, "notes": ["Sm is calculated as trivalent, with its 4f electrons held in the core, so their moment and levels are left out. Its PAW file is pslibrary's, regenerated by Quantum ESPRESSO 7.5's atomic code with an added f projector that was set by agreement with VASP.", "Holding 4f in the core leaves false steps in formation energy. Beyond La's own error against measurement, our sesquioxides in plain r²SCAN are bound too weakly by 0.4 eV for each Pr, 0.25 for Nd and 0.1 for Sm, and too strongly by up to 0.1 for Tb to Er and 0.2 for Tm. Gd's and Lu's, with 4f in the valence, are 0.15 and 0.2 too weak on that scale. The steps are smaller in alloys. The energy above competing phases mostly cancels these steps. A frozen 4f shell overstates the lanthanides' contraction. In our r²SCAN tests against measured cells, insulators' volumes were typically 2% too large with Pr or Nd and 1 to 2% too small with Dy to Tm, against 0.5% too large with Y, La or Lu. Sm's empty 4f level may really lie below the conduction band, and narrow the gap."], "structure": {"cell": {"a": 3.877, "b": 10.202, "c": 12.133, "alpha": 93.6, "beta": 98.51, "gamma": 100.7}, "sites": [["Sm", "2i", 0.1135, 0.3455, 0.8622], ["Mn", "1a", 0, 0, 0], ["Mn", "2i", 0.2229, 0.9937, 0.3822], ["Sb", "2i", 0.2829, 0.7349, 0.8201], ["Sb", "2i", 0.493, 0.3351, 0.5523], ["S", "2i", 0.0832, 0.4712, 0.6526], ["S", "2i", 0.1373, 0.0857, 0.1964], ["S", "2i", 0.187, 0.862, 0.544], ["S", "2i", 0.2677, 0.443, 0.1018], ["S", "2i", 0.4174, 0.8187, 0.024], ["S", "2i", 0.478, 0.1967, 0.7123]], "relaxed_in": "r²SCAN", "starting_structure": "a measured one from the Crystallography Open Database", "before_relaxation": {"space_group": "C2/m", "cell": {"a": 19.878, "b": 3.903, "c": 14.875, "beta": 126.63}, "sites": [["Sm", "4i", 0.24, 0, 0.1333], ["Mn", "2a", 0, 0, 0], ["Mn", "4i", 0.1987, 0, 0.3779], ["Sb", "4i", 0.1056, 0, 0.551], ["Sb", "4i", 0.4627, 0, 0.1893], ["S", "4i", 0.0561, 0, 0.1966], ["S", "4i", 0.1702, 0, 0.8946], ["S", "4i", 0.2549, 0, 0.7081], ["S", "4i", 0.348, 0, 0.5503], ["S", "4i", 0.3959, 0, 0.9754], ["S", "4i", 0.4107, 0, 0.346]]}}, "values": {"volume_Å3_per_atom": 22.11, "density_g_per_cm3": 4.78, "band_gap_eV": 1.19, "least_direct_gap_eV": 1.43, "band_gap_with_spin_orbit_eV": 1.16, "magnetic_order_without_4f_moments": "antiferromagnetic", "net_spin_moment_without_4f_moments_μB_per_formula_unit": 0.0, "largest_atomic_spin_moment_without_4f_moments_μB": 4.24}, "measured": ["Measured at an unlisted temperature, in space group C2/m: a = 19.878 Å, b = 3.903 Å, c = 14.875 Å and β = 126.63° (Zhao et al., Inorganic Chemistry, 2010; COD 4316011). The relaxed volume is 0.3% larger. The relaxed crystal is less symmetric than the measured one: its cell's shape differs by strains of up to 1.1%, and its atoms are displaced by up to 0.20 Å."], "notes_on_the_results": {"notes": ["Relaxed Sm₂Mn₃Sb₄S₁₂: space group P-1, 21 atoms in the primitive cell, 22.11 Å³ per atom, 4.78 g/cm³", "The crystal began in space group C2/m with 21 atoms in the primitive cell, and lost some of that symmetry.", "Neighbours: Sm has 8 S at 2.87 to 2.97 Å. Mn1 has 6 S (2 at 2.43, 2 at 2.68 and 2 at 2.71 Å) [MnS₆ octahedron, uneven bonds, angles 85 to 95°]. Mn2 has 6 S (5 at 2.45 to 2.72 and 1 at 3.05 Å) [MnS₆ octahedron, uneven bonds, angles 83 to 100°]. Sb1 has 6 S at 2.51 to 3.17 Å [1 more S at 3.66 Å]. Sb2 has 5 S at 2.47 to 3.03 Å. S1 has 3 Sb (1 at 2.54, 1 at 2.67 and 1 at 3.17 Å) and 1 Sm at 2.92 Å. S2 has 2 Mn at 2.43 and 2.50 Å and 2 Sb at 2.66 Å. S3 has 3 Mn (1 at 2.45, 1 at 2.49 and 1 at 2.57 Å) and 2 Sb at 2.83 and 3.03 Å. S4 has 2 Sb at 2.85 Å and 3 Sm (1 at 2.87, 1 at 2.88 and 1 at 2.95 Å). S5 has 1 Sb at 2.51 Å, 2 Mn at 2.68 and 2.71 Å and 2 Sm at 2.95 and 2.97 Å. S6 has 1 Sb at 2.47 Å, 2 Mn at 2.72 and 3.05 Å and 2 Sm at 2.94 and 2.97 Å. The shortest Mn–Mn distance is 3.29 Å, Sb–Sb 3.66 Å, Mn–Sb 3.79 Å, Sm–Sm 3.88 Å, Sm–Mn 3.97 Å and Sm–Sb 3.98 Å.", "Formation energy: −1.027 eV per atom, from rhombohedral Sm (space group R-3m), antiferromagnetic δ-Mn (space group Im-3m, lower in r²SCAN than its usual form), rhombohedral Sb (space group R-3m) and orthorhombic S₈ (space group Fddd).", "Magnetism: antiferromagnetic, with no net moment. Spins are opposed in all of the Mn2–Mn2 pairs at 3.29 Å and in none at 3.56 Å. The spins form alternating (102) layers, 3.0 Å apart. The moments within atomic spheres, whose radii are about 0.4 of each atom's shortest bond and so grow with it, are Mn1 ±4.24, Mn2 ±4.23 μB. Sm's 4f moment is left out, since its 4f electrons are held in the core.", "This is the lowest state found from 11 collinear starts. On the structure relaxed from parallel spins, rougher runs with fewer k-points give the states these energies in meV per Mn, by the share of pairs that are opposed: this order (half of Mn2–Mn2 at 3.52 Å, all of Mn1–Mn2 at 4.55 Å and half of Mn1–Mn1 at 10.21 Å), −29; all of Mn2–Mn2 at 3.52 Å, all of Mn1–Mn2 at 4.55 Å and all of Mn1–Mn1 at 10.21 Å, −24; all of Mn2–Mn2 at 3.52 Å, all of Mn1–Mn2 at 4.55 Å and none of Mn1–Mn1 at 10.21 Å, −24; parallel, 0. With each relaxed and with the full k-points, this state lies 37 meV per Mn below parallel spins. The list leaves out further states, from −18.5 up.", "Band gap (r²SCAN): 1.19 eV, indirect. The least direct gap is 1.43 eV. That is in the zone of the magnetic cell, which is twice as large as the crystal's primitive cell and folds its bands.", "Band gap in VASP's r²SCAN, with spin–orbit coupling: 1.16 eV, against 1.19 eV without it. The same change would take the gap in our DFT code's r²SCAN to 1.16 eV.", "Spin moments in μB with the coupling (and without it, on the same k-mesh), given without their signs, and started from the ground state's own along c: Mn 4.24 (4.24), net 0.06 (0.00) per formula unit. Orbital moments aren't counted.", "In VASP's r²SCAN the coupling raises the formation energy by 0.006 eV per atom, which would take the value in our DFT code's r²SCAN to −1.021."]}, "run_times": {"this_calculation": ["The learned potential PET-OMat, first guess at the structure, which DFT may not use (21 atoms): 16 s on 4 vCPUs (AMD EPYC).", "Our DFT code, r²SCAN single point (21 atoms, 24 k-points, spin-polarised): 43 s on 4 vCPUs (AMD EPYC).", "Our DFT code, r²SCAN single point, 16 runs (spin-polarised): from 7 s (21 atoms, 40 k-points, light settings) to 1.9 min (42 atoms, 48 k-points) on 16 vCPUs, summing to 6.8 min.", "Our DFT code, r²SCAN relaxation, 2 runs (spin-polarised): 26 s (21 atoms, 48 k-points, 7 steps) and 60 s (42 atoms, 12 k-points, 10 steps) on 16 vCPUs (Intel Xeon).", "Our DFT code, r²SCAN single point with band energies, 3 runs (42 atoms, 48 k-points, spin-polarised): from 42 s (bands at 15 k-points) to 2.0 min (bands at 68 k-points) on 16 vCPUs (AMD EPYC), summing to 3.8 min."]}}